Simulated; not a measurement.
{"material": "VSi₂ on BP(001)", "family": "semiconductors under one contact", "design": {"semiconductor": "BP", "face": "(001)", "contact": "VSi2"}, "name": "VSi₂ on BP(001)", "semiconductor": "BP", "semiconductor_face": "(001)", "contact": "VSi2", "contact_structure": "CrSi₂ type", "contact_space_group": "P6_222", "spin": "none, so any magnetic order is left out", "terminating_element": null, "segregated_element": null, "method": "Periodic cells of alternating semiconductor and contact, each with two interfaces and its own orientation of the contact, which takes the strain. The learned potential PET-MAD chose each cell's endings and arrangement. Our DFT code then relaxed all but the semiconductor's middle in r²SCAN (PAW, 480 eV). A barrier joins r²SCAN's Fermi level to the bulk's HSE06 band edges through the electrostatic potential in that middle, with spin–orbit coupling in the valence edge. It and the interface energy are means of the cell's two interfaces. The interface energy is against the bulk semiconductor and the strained contact, whose strain energy is the learned potential's, at the chemical potentials given, which are in the middle of any range that is left free, and against the pure element for any added atoms. That with no reservoir has each cell at the potentials that favour it least, of those that the two crystals allow. A relaxation has settled once its forces are under 0.12 eV/Å and the next step promises under 0.03 eV, or once they are under 0.35 eV/Å and two steps have gained under 0.03 eV.", "check_against_measurements": {"summary": "The calculated electron barriers were compared with 84 published values, for cleanly laid metals and a few silicides on 16 semiconductors, and their difference between two semiconductors under one contact was 0.42 eV off (root mean square), or 0.38 eV without two partly finished cases. Diamond, SiC, GaN and ZnO were then set aside, as their barriers had been 0.6 to 1.2 eV off in separate checks of changing the contact, and on the other eleven it was 0.30 eV off, against 0.58 eV for predicting none, with barriers that were 0.16 eV too low on average, and nearly 0.4 eV on ZnS, ZnTe and CdTe. The difference between two contacts on one III–V crystal was worse than predicting none, and so was that between two nitrides or other such compounds on Si or Ge. On Ge, counting a later comparison, six of the seven contacts that were calculated under 0.35 eV measure 0.49 to 0.60. The ordered alloys, InAs, GaSb, AlSb, AlP, BP, BAs, BeTe, CdSe, the polar faces of CdS, compound contacts on any of these but Si and Ge, hole barriers, interface energies and the effect of changing the face are unchecked.", "properties": {"electron barrier": {"bar": "missed, with an error in a change of 0.42 eV, against a bar of 0.40 and 1.50 for predicting no change, once two partly finished cases are counted", "least_change_taken_as_resolved": "0.45 eV"}}, "failed": {"a barrier's change between two contacts on one III–V crystal": "an error in a change of 0.22 eV, against a bar of 0.40 and 0.17 for predicting no change", "a barrier's change between two nitrides or other such compounds on Si or Ge": "an error in a change of 0.36 eV, against a bar of 0.40 and 0.26 for predicting no change"}}, "notes": ["with one cell, the barrier is that of the arrangement found, and another search could give a different one", "every interface is clean and at 0 K; the search lets the outer 3 to 4 Å of each crystal mix, which for a reactive metal can take up most or all of the contact, as that may be only 11 Å thick", "the search is short and can miss the lowest arrangement, and the barriers have no image lowering or band bending", "the k-mesh is shifted to leave out the zone's centre, so states at a band's very edge aren't sampled; a negative barrier means that the Fermi level lies in the band, and its size is rough", "VASP supplied the band edges' small steps from the k-mesh to the true extrema, and the spin–orbit shift"], "caution": "Some of these results are doubtful; see the notes after them.", "electron_barrier_eV": 1.1, "hole_barrier_eV": 0.84, "hse06_band_gap_eV": 1.95, "interface_energy_J_per_m2": 1.98, "interface_energy_with_no_reservoir_J_per_m2": 2.81, "values_are": "means over the cells", "cells_without_a_result": 0, "barrier_standard_error_eV": 0.14, "barrier_standard_error_is": "from the 0.14 eV by which such a contact's cells usually scatter", "chemical_potentials_against_the_elements_eV": {"B": -0.48, "P": -0.48, "V": -0.7, "Si": -0.35}, "cells": [{"contact_face": "(10-10)", "contact_strains_percent": [6.1, 1.3], "area_angstrom2": 61.6, "formula": "B60P66Si38V24", "electron_barrier_eV": 1.1, "hole_barrier_eV": 0.84, "interface_energy_J_per_m2": 1.98, "rough_electron_barriers_at_the_semiconductors_upper_and_lower_faces_from_the_field_in_its_middle_eV": [1.04, 1.17], "k_mesh": [4, 4, 1], "largest_force_eV_per_angstrom": 0.11, "relaxation_settled": true, "thickest_mixed_layer_angstrom": 0.0, "contact_atoms": 62, "contact_atoms_over_3.6_angstrom_from_the_semiconductors": 40, "structure_from_the_learned_potential": {"lattice_angstrom": [[6.409, 0.0, 0.0], [0.0, 9.614, 0.0], [-1.751, 0.929, 38.101]], "species": ["Si", "Si", "Si", "Si", "V", "V", "Si", "Si", "Si", "Si", "Si", "Si", "V", "V", "V", "V", "Si", "V", "P", "P", "P", "P", "P", "P", "B", "B", "B", "B", "B", "B", "P", "P", "P", "P", "P", "P", "B", "B", "B", "B", "B", "B", "P", "P", "P", "P", "P", "P", "B", "B", "B", "B", "B", "B", "P", "P", "P", "P", "P", "P", "B", "B", "B", "B", "B", "B", "P", "P", "P", "P", "P", "P", "B", "B", "B", "B", "B", "B", "P", "P", "P", "P", "P", "P", "B", "B", "B", "B", "B", "B", "P", "P", "P", "P", "P", "P", "B", "B", "B", "B", "B", "B", "P", "P", "P", "P", "P", "P", "B", "B", "B", "B", "B", "B", "P", "P", "P", "P", "P", "P", "B", "B", "B", "B", "B", "B", "P", "P", "P", "P", "P", "P", "B", "B", "B", "B", "B", "B", "P", "P", "P", "P", "P", "P", "V", "Si", "Si", "V", "V", "V", "V", "Si", "Si", "Si", "Si", "Si", "V", "V", "Si", "Si", "Si", "Si", "Si", "Si", "V", "V", "V", "V", "Si", "Si", "Si", "Si", "Si", "Si", "V", "V", "Si", "Si", "Si", "Si", "Si", "Si", "V", "V", "V", "V", "Si", "Si"], "cartesian_positions_angstrom": [[4.696, 0.514, -14.648], [4.728, 5.361, -14.64], [0.404, 3.059, -14.638], [0.462, 7.859, -14.582], [2.518, 1.782, -13.984], [2.579, 6.577, -13.967], [4.63, 3.054, -13.429], [4.782, 7.717, -13.299], [0.44, 5.384, -13.274], [0.347, 0.614, -13.233], [2.528, 9.002, -12.976], [2.546, 4.247, -12.747], [4.534, 0.798, -12.168], [4.699, 5.285, -12.112], [0.343, 3.021, -12.122], [0.622, 7.727, -12.012], [2.212, 1.555, -11.522], [3.447, 7.672, -11.217], [4.858, 3.374, -10.468], [1.607, 3.794, -10.275], [1.545, 9.398, -10.256], [1.599, 6.195, -10.182], [4.749, 9.447, -10.131], [4.882, 6.301, -10.072], [3.241, 3.274, -9.226], [6.41, 3.3, -9.166], [6.384, 9.551, -9.059], [3.153, 9.501, -9.038], [3.205, 6.424, -9.009], [0.056, 6.42, -8.965], [3.172, 1.621, -8.058], [0.005, 1.638, -8.048], [3.246, 4.795, -7.932], [0.003, 4.803, -7.892], [0.016, 8.012, -7.871], [3.183, 7.987, -7.848], [4.794, 1.625, -6.893], [1.594, 1.622, -6.867], [1.622, 4.789, -6.795], [4.816, 4.808, -6.774], [4.808, 8.003, -6.766], [1.597, 8.003, -6.736], [1.609, 3.19, -5.679], [1.606, 6.392, -5.643], [1.602, 0.025, -5.679], [4.802, 3.19, -5.684], [4.81, 6.405, -5.641], [4.806, 0.026, -5.695], [3.206, 0.015, -4.543], [3.206, 3.196, -4.538], [3.207, 6.406, -4.518], [6.407, 0.015, -4.544], [6.409, 3.198, -4.543], [6.412, 6.402, -4.518], [3.205, 1.602, -3.399], [3.205, 4.807, -3.399], [3.205, 8.012, -3.399], [6.409, 1.602, -3.399], [6.409, 4.807, -3.399], [6.409, 8.012, -3.399], [4.807, 8.012, -2.266], [4.807, 1.602, -2.266], [4.807, 4.807, -2.266], [1.602, 8.012, -2.266], [1.602, 1.602, -2.266], [1.602, 4.807, -2.266], [4.807, 9.614, -1.133], [4.807, 3.205, -1.133], [4.807, 6.409, -1.133], [1.602, 9.614, -1.133], [1.602, 3.205, -1.133], [1.602, 6.409, -1.133], [0.0, 6.409, 0.0], [0.0, 0.0, 0.0], [0.0, 3.205, 0.0], [3.205, 6.409, 0.0], [3.205, 0.0, 0.0], [3.205, 3.205, 0.0], [0.0, 8.012, 1.133], [0.0, 1.602, 1.133], [0.0, 4.807, 1.133], [3.205, 8.012, 1.133], [3.205, 1.602, 1.133], [3.205, 4.807, 1.133], [1.602, 4.807, 2.266], [1.602, 8.012, 2.266], [1.602, 1.602, 2.266], [4.807, 4.807, 2.266], [4.807, 8.012, 2.266], [4.807, 1.602, 2.266], [1.602, 6.409, 3.399], [1.602, 0.0, 3.399], [1.602, 3.205, 3.399], [4.807, 6.409, 3.399], [4.807, 0.0, 3.399], [4.807, 3.205, 3.399], [3.204, 3.203, 4.538], [3.203, 6.409, 4.543], [3.204, 0.001, 4.538], [0.001, 3.204, 4.529], [0.0, 6.409, 4.536], [0.001, -0.0, 4.53], [3.201, 4.8, 5.678], [3.201, 8.016, 5.68], [3.202, 1.602, 5.677], [0.0, 4.801, 5.666], [0.002, 8.016, 5.667], [0.001, 1.602, 5.657], [4.821, 1.601, 6.794], [4.813, 4.794, 6.804], [4.815, 8.02, 6.804], [1.587, 1.603, 6.805], [1.593, 4.798, 6.814], [1.593, 8.018, 6.817], [4.824, 6.408, 7.916], [4.816, 0.016, 7.94], [1.6, 6.406, 7.942], [4.815, 3.185, 7.941], [1.579, 3.19, 7.954], [1.579, 0.015, 7.955], [3.233, 6.408, 9.036], [3.202, 3.168, 9.044], [3.205, 0.034, 9.043], [6.4, 6.402, 9.08], [6.391, 3.192, 9.129], [6.39, 0.015, 9.129], [3.235, 8.05, 10.121], [3.247, 4.769, 10.122], [-0.001, 7.989, 10.23], [3.165, 1.6, 10.233], [0.003, 4.82, 10.251], [6.356, 1.606, 10.323], [1.682, 4.795, 11.26], [1.664, 8.02, 11.269], [4.781, 8.013, 11.345], [4.783, 4.799, 11.359], [1.581, 1.582, 11.429], [4.706, 1.62, 11.447], [2.099, 6.411, 12.274], [4.404, 6.416, 12.438], [1.804, 3.262, 12.467], [1.616, 9.532, 12.51], [4.591, 9.607, 12.582], [4.594, 3.247, 12.648], [6.286, 8.477, 13.746], [0.368, 3.813, 14.162], [1.202, 6.139, 14.287], [3.03, 8.858, 14.384], [5.143, 1.59, 14.452], [2.994, 3.832, 14.46], [5.22, 6.271, 14.6], [0.921, 0.445, 15.159], [3.015, 1.547, 15.617], [3.052, 6.309, 15.73], [5.06, 8.712, 15.792], [5.065, 4.001, 15.814], [0.866, 7.59, 16.318], [0.806, 2.638, 16.347], [2.953, 8.82, 16.962], [2.917, 3.943, 16.974], [5.079, 1.472, 16.985], [5.147, 6.307, 17.05], [0.829, 5.102, 17.58], [0.821, 0.312, 17.631], [2.92, 6.325, 18.274], [2.946, 1.516, 18.28], [5.128, 3.908, 18.3], [5.112, 8.717, 18.291], [0.827, 2.706, 18.951], [0.827, 7.518, 18.947], [5.096, 6.361, 19.616], [5.097, 1.554, 19.613], [2.955, 3.879, 19.587], [2.962, 8.684, 19.609], [0.82, 5.116, 20.221], [0.82, 0.302, 20.218], [2.957, 6.35, 20.841], [2.958, 1.557, 20.837], [5.091, 3.875, 20.85], [5.096, 8.678, 20.862], [0.83, 7.513, 21.517], [0.81, 2.709, 21.514], [2.96, 8.711, 22.198], [2.926, 3.913, 22.138], [5.113, 6.34, 22.172], [5.102, 1.51, 22.185], [0.81, 5.123, 22.826], [0.822, 0.292, 22.729]]}, "structure_relaxed_in_r2scan": {"lattice_angstrom": [[6.409, 0.0, 0.0], [0.0, 9.614, 0.0], [-1.795, 0.947, 38.174]], "species": ["Si", "Si", "Si", "Si", "V", "V", "Si", "Si", "Si", "Si", "Si", "Si", "V", "V", "V", "V", "Si", "V", "P", "P", "P", "P", "P", "P", "B", "B", "B", "B", "B", "B", "P", "P", "P", "P", "P", "P", "B", "B", "B", "B", "B", "B", "P", "P", "P", "P", "P", "P", "B", "B", "B", "B", "B", "B", "P", "P", "P", "P", "P", "P", "B", "B", "B", "B", "B", "B", "P", "P", "P", "P", "P", "P", "B", "B", "B", "B", "B", "B", "P", "P", "P", "P", "P", "P", "B", "B", "B", "B", "B", "B", "P", "P", "P", "P", "P", "P", "B", "B", "B", "B", "B", "B", "P", "P", "P", "P", "P", "P", "B", "B", "B", "B", "B", "B", "P", "P", "P", "P", "P", "P", "B", "B", "B", "B", "B", "B", "P", "P", "P", "P", "P", "P", "B", "B", "B", "B", "B", "B", "P", "P", "P", "P", "P", "P", "V", "Si", "Si", "V", "V", "V", "V", "Si", "Si", "Si", "Si", "Si", "V", "V", "Si", "Si", "Si", "Si", "Si", "Si", "V", "V", "V", "V", "Si", "Si", "Si", "Si", "Si", "Si", "V", "V", "Si", "Si", "Si", "Si", "Si", "Si", "V", "V", "V", "V", "Si", "Si"], "cartesian_positions_angstrom": [[4.71, 0.57, -14.666], [4.748, 5.39, -14.658], [0.433, 3.094, -14.681], [0.482, 7.87, -14.609], [2.547, 1.805, -14.007], [2.595, 6.602, -14.018], [4.658, 3.108, -13.496], [4.795, 7.8, -13.328], [0.461, 5.38, -13.267], [0.369, 0.608, -13.24], [2.556, 9.022, -12.97], [2.582, 4.268, -12.807], [4.586, 0.911, -12.16], [4.69, 5.337, -12.104], [0.39, 2.981, -12.203], [0.648, 7.745, -11.991], [2.251, 1.56, -11.527], [3.508, 7.683, -11.224], [4.825, 3.281, -10.477], [1.566, 3.729, -10.266], [1.54, 9.409, -10.259], [1.616, 6.157, -10.202], [4.757, 9.446, -10.143], [4.93, 6.325, -10.074], [3.219, 3.265, -9.227], [6.374, 3.274, -9.163], [6.382, 9.563, -9.064], [3.15, 9.513, -9.049], [3.225, 6.428, -9.037], [0.073, 6.419, -8.963], [3.163, 1.62, -8.049], [-0.006, 1.63, -8.032], [3.242, 4.794, -7.952], [-0.008, 4.795, -7.898], [0.027, 8.014, -7.876], [3.185, 7.987, -7.863], [4.787, 1.619, -6.883], [1.589, 1.618, -6.86], [1.62, 4.789, -6.807], [4.807, 4.809, -6.779], [4.811, 8.004, -6.772], [1.603, 8.005, -6.738], [1.606, 3.192, -5.682], [1.603, 6.393, -5.65], [1.603, 0.021, -5.676], [4.799, 3.191, -5.685], [4.807, 6.407, -5.646], [4.802, 0.022, -5.692], [3.205, 0.013, -4.539], [3.203, 3.196, -4.538], [3.204, 6.404, -4.52], [6.406, 0.014, -4.543], [6.408, 3.199, -4.544], [6.41, 6.4, -4.521], [3.205, 1.602, -3.399], [3.205, 4.807, -3.399], [3.205, 8.012, -3.399], [6.409, 1.602, -3.399], [6.409, 4.807, -3.399], [6.409, 8.012, -3.399], [4.807, 8.012, -2.266], [4.807, 1.602, -2.266], [4.807, 4.807, -2.266], [1.602, 8.012, -2.266], [1.602, 1.602, -2.266], [1.602, 4.807, -2.266], [4.807, 9.614, -1.133], [4.807, 3.205, -1.133], [4.807, 6.409, -1.133], [1.602, 9.614, -1.133], [1.602, 3.205, -1.133], [1.602, 6.409, -1.133], [0.0, 6.409, 0.0], [0.0, 0.0, 0.0], [0.0, 3.205, 0.0], [3.205, 6.409, 0.0], [3.205, 0.0, 0.0], [3.205, 3.205, 0.0], [0.0, 8.012, 1.133], [0.0, 1.602, 1.133], [0.0, 4.807, 1.133], [3.205, 8.012, 1.133], [3.205, 1.602, 1.133], [3.205, 4.807, 1.133], [1.602, 4.807, 2.266], [1.602, 8.012, 2.266], [1.602, 1.602, 2.266], [4.807, 4.807, 2.266], [4.807, 8.012, 2.266], [4.807, 1.602, 2.266], [1.602, 6.409, 3.399], [1.602, 0.0, 3.399], [1.602, 3.205, 3.399], [4.807, 6.409, 3.399], [4.807, 0.0, 3.399], [4.807, 3.205, 3.399], [3.204, 3.198, 4.538], [3.204, 6.404, 4.543], [3.204, -0.003, 4.539], [0.002, 3.198, 4.529], [0.001, 6.403, 4.536], [0.002, -0.007, 4.531], [3.204, 4.793, 5.677], [3.206, 8.01, 5.679], [3.204, 1.596, 5.677], [0.002, 4.793, 5.666], [0.004, 8.007, 5.668], [0.003, 1.595, 5.656], [4.824, 1.592, 6.796], [4.816, 4.782, 6.803], [4.818, 8.008, 6.806], [1.588, 1.594, 6.805], [1.596, 4.787, 6.813], [1.598, 8.007, 6.819], [4.828, 6.39, 7.915], [4.823, 0.006, 7.939], [1.606, 6.389, 7.943], [4.818, 3.173, 7.946], [1.584, 3.179, 7.956], [1.586, 0.006, 7.953], [3.241, 6.383, 9.037], [3.204, 3.152, 9.05], [3.213, 0.022, 9.042], [6.405, 6.383, 9.077], [6.396, 3.179, 9.131], [6.398, -0.001, 9.127], [3.237, 8.028, 10.105], [3.251, 4.743, 10.139], [0.002, 7.97, 10.218], [3.179, 1.586, 10.242], [0.001, 4.802, 10.249], [6.372, 1.591, 10.322], [1.676, 4.771, 11.269], [1.675, 7.997, 11.243], [4.774, 7.998, 11.316], [4.787, 4.772, 11.376], [1.598, 1.56, 11.431], [4.723, 1.613, 11.466], [2.095, 6.395, 12.28], [4.413, 6.41, 12.427], [1.778, 3.243, 12.464], [1.603, 9.496, 12.487], [4.612, 9.569, 12.553], [4.683, 3.238, 12.688], [6.307, 8.606, 13.878], [0.393, 3.814, 14.176], [1.131, 6.163, 14.304], [3.061, 8.863, 14.379], [5.191, 1.547, 14.456], [3.038, 4.0, 14.42], [5.152, 6.361, 14.645], [0.968, 0.503, 15.274], [3.024, 1.639, 15.611], [2.989, 6.343, 15.768], [5.045, 8.816, 15.864], [5.092, 4.136, 15.842], [0.82, 7.648, 16.345], [0.783, 2.703, 16.392], [2.922, 8.884, 17.008], [2.9, 4.007, 16.974], [5.074, 1.53, 17.007], [5.131, 6.353, 17.087], [0.814, 5.156, 17.651], [0.803, 0.399, 17.697], [2.903, 6.399, 18.311], [2.942, 1.589, 18.306], [5.104, 3.967, 18.33], [5.091, 8.802, 18.335], [0.806, 2.764, 18.99], [0.801, 7.585, 18.988], [5.078, 6.442, 19.653], [5.077, 1.617, 19.655], [2.93, 3.926, 19.62], [2.93, 8.739, 19.65], [0.797, 5.177, 20.252], [0.801, 0.366, 20.262], [2.932, 6.417, 20.886], [2.928, 1.635, 20.879], [5.074, 3.924, 20.885], [5.074, 8.745, 20.91], [0.804, 7.57, 21.538], [0.787, 2.77, 21.536], [2.924, 8.767, 22.252], [2.904, 3.985, 22.163], [5.09, 6.399, 22.223], [5.081, 1.563, 22.237], [0.8, 5.188, 22.855], [0.806, 0.356, 22.808]]}}], "notes_on_the_results": {"notes": ["in cell 1 the two interfaces together are rich in the semiconductor's anions, as the search could choose among a face's endings and add atoms; a real contact with fewer to draw on could have another barrier", "the search could add or remove atoms at the chemical potentials given, as if from a reservoir, and the interface energy includes what that gained; had the two crystals been their only source, with pure elements left over, the same cells would give 2.81 J/m², or less if those elements reacted in turn"]}, "run_times": ["structure search with the learned potential PET-MAD (188 atoms): 1,542 s on 16 vCPUs (AMD EPYC).", "r²SCAN relaxation in our DFT code (188 atoms): 237 s on 16 vCPUs (AMD EPYC).", "r²SCAN single point in our DFT code (188 atoms): 641 s on 16 vCPUs (AMD EPYC)."]}